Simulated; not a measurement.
{"formula": "RbLi4Cu3Cl12", "space_group": "Im-3", "property": "band gap", "method": {"name": "HSE06, without phonons or spin–orbit coupling", "program": "The DFT code, with its own PAW data", "known_error": "In our tests on 44 magnetic insulators of 3d metals, HSE06 missed the measured gap, mostly an edge of absorption, by 0.7 eV on average, and was usually too wide."}, "notes": ["HSE06 can hold up moments and open a false gap in a compound of more than divalent copper that is really a metal.", "The remaining notes are on the crystal's structure and ground state.", "Without a U, r²SCAN can turn an insulating oxide or halide with moments into a metal.", "r²SCAN can give a metal moments that are too large, or that the real one lacks, and can choose the wrong order."], "caution": "The crystal's structure or ground state is in some doubt; see the notes after the results.", "structure": {"cell": {"a": 9.364}, "sites": [["Rb", "2a", 0, 0, 0], ["Li", "8c", 0.25, 0.25, 0.25], ["Cu", "6b", 0, 0.5, 0.5], ["Cl", "24g", 0, 0.1675, 0.3272]], "relaxed_in": "r²SCAN", "starting_structure": "a calculated one from the Alexandria database"}, "values": {"band_gap_eV": 0.39, "gap_type": "between opposite spins", "least_direct_gap_eV": null, "sizes_of_the_largest_moments_within_atomic_spheres_μB": {"Cu": 0.64}}, "ground_state": {"method": "r²SCAN", "program": "dft", "energy_above_hull_meV_per_atom": 44, "band_gap_eV": 0.0, "magnetic_order": "ferromagnetic", "kind_of_order_is_decided_in_this_method": false}, "notes_on_the_results": {"notes": ["The valence top is in the majority spin, and the conduction bottom in the other.", "By itself the majority spin has a gap of 0.46 eV, and the minority spin one of 0.62.", "The band edges were sought over the whole zone, but the least direct gap wasn't.", "HSE06's state is the lowest that the DFT code found in a search among other orbitals, spin states and valences, in the ground state's cell and magnetic order.", "It lies 2.5 meV per atom below the state that HSE06 reaches without a search, which has no gap.", "Atoms of Cu whose moments are alike in size in r²SCAN, at about 0.40 μB, have from 0.02 to 0.64 μB in it.", "Its electrons have less symmetry than the structure, which wasn't relaxed in that state.", "A distortion would probably widen the gap.", "The search can miss a lower state, and doesn't try orders of the charges or orbitals that need a larger cell.", "The gap is from a k-mesh of 32 points, and changes by under 1% on one of 99.", "The remaining notes are on the crystal's structure and ground state.", "The magnetic order is undecided, since the lowest states are too close to rank with confidence.", "The ground state's Fermi level lies less than 0.1 eV above a gap of about 0.4 eV, with 2 electrons between them for every 20 atoms, and less than 0.1 eV below a gap of about 0.9 eV, with 1 hole between them for every 20 atoms."]}, "run_times": {"this_property": ["HSE06 single point (20 atoms, 32 k-points, spin-polarised): 33 s on 16 vCPUs (Intel Xeon).", "HSE06 search for a lower state of the electrons (20 atoms, 32 k-points, spin-polarised): 6.3 min on 16 vCPUs (Intel Xeon).", "HSE06 single point with a search for the band edges (20 atoms, 32 k-points, spin-polarised): 60 s on 16 vCPUs (Intel Xeon).", "HSE06 single point with a search for the band edges, on a denser k-mesh (20 atoms, 99 k-points, spin-polarised): 4.7 min on 16 vCPUs (Intel Xeon).", "Together these used 3.3 vCPU-hours."]}}